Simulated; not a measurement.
{"formula": "ZnInON", "space_group": "Pca2_1", "property": "dielectric response", "method": {"name": "r²SCAN perturbation theory, at 0 K", "program": "dft", "known_error": "In our tests against measurements, in r²SCAN, electronic permittivities of main-group and closed-shell compounds were typically 4% too high (65 crystals), and static ones under 20 were 4% off (85, mostly measured at room temperature)."}, "notes": ["In our tests on crystals that have gaps under 1.5 eV and no Pb or Bi, the electronic permittivity was up to 40% off.", "The indices and the reflectance, at normal incidence, hold well below the gap and above the vibrations, and the polarisability is by Clausius and Mossotti's relation. A single permittivity is a mean over directions, and the single index and the reflectance follow from the mean electronic permittivity. The principal indices are listed lowest first, and the birefringence is their spread.", "Tensors have x along a and y in the plane of a and b, and a Born tensor is that of the atom at its site's listed position, with a row for each direction of the field.", "The listed frequencies are harmonic, at Γ and transverse, with each degenerate set given once. Stability away from Γ wasn't calculated.", "The static permittivity is for a cell that keeps its shape, so it leaves out any part from a piezoelectric strain.", "The remaining notes are on the crystal's structure and ground state.", "The gap of an oxide of Zn, Cd, In or tetravalent Sn in r²SCAN is often half the real one."], "caution": "Some of these results are doubtful; see the notes after them.", "structure": {"cell": {"a": 5.875, "b": 6.817, "c": 5.464}, "sites": [["Zn", "4a", 0.0842, 0.1222, 0], ["In", "4a", 0.0801, 0.6324, 0.0019], ["O", "4a", 0.0925, 0.1096, 0.6263], ["N", "4a", 0.0721, 0.6387, 0.6116]], "relaxed_in": "r²SCAN", "starting_structure": "a calculated one from the Open Quantum Materials Database"}, "values": {"static_permittivity": 12.3, "electronic_permittivity": 6.76, "ionic_permittivity": 5.55, "refractive_index": 2.6, "principal_refractive_indices": [2.504, 2.612, 2.682], "birefringence": 0.177, "reflectance_below_the_gap": 0.198, "electronic_polarisability_Å3_per_formula_unit": 8.59, "static_permittivity_tensor": [[12.0, 0, 0], [0, 11.0, 0], [0, 0, 13.9]], "electronic_permittivity_tensor": [[6.82, 0, 0], [0, 6.27, 0], [0, 0, 7.19]], "born_charges_e": [{"site": "Zn", "mean": 2.2, "tensor": [[2.11, -0.17, 0.06], [0.11, 2.39, -0.07], [-0.05, 0.1, 2.1]]}, {"site": "In", "mean": 2.85, "tensor": [[2.9, 0.2, -0.03], [-0.07, 2.48, 0.05], [0.06, -0.11, 3.16]]}, {"site": "O", "mean": -2.53, "tensor": [[-2.43, 0.14, -0.01], [0.02, -2.75, -0.01], [-0.05, 0.05, -2.4]]}, {"site": "N", "mean": -2.52, "tensor": [[-2.58, -0.2, 0.01], [-0.01, -2.13, 0.02], [0.08, -0.06, -2.86]]}], "infrared_active_frequencies_cm-1": [85, 92, 115, 116, 123, 129, 155, 157, 158, 158, 203, 204, 219, 232, 235, 337, 377, 391, 401, 413, 436, 452, 469, 471, 494, 521, 545, 546, 568, 581, 590, 595, 599], "permittivity_that_each_adds": [0.0, 0.0, 0.0, 0.0, 0.0, 0.0, 0.0, 0.01, 0.0, 0.0, 0.01, 0.0, 0.01, 0.01, 0.0, 1.63, 1.29, 0.02, 0.02, 1.45, 0.04, 0.0, 0.02, 0.02, 0.56, 0.38, 0.0, 0.0, 0.01, 0.05, 0.0, 0.0, 0.03], "other_optical_frequencies_cm-1": [90, 120, 123, 157, 217, 220, 392, 432, 448, 545, 564, 578], "highest_polar_longitudinal_frequency_cm-1": 615}, "ground_state": {"method": "r²SCAN", "program": "dft", "energy_above_hull_meV_per_atom": 33, "magnetic_order": "none"}, "notes_on_the_results": {"notes": ["The k-mesh may be coarse for the vibrations. It wasn't refined further, since a small error in their forces would change the static permittivity by under 4%.", "The least direct gap is only 0.52 eV in r²SCAN, whose gaps are usually too narrow, so the electronic permittivity and the figures that grow with it may be too large. In our tests r²SCAN's ε∞ was 7% above measurement in GaAs, but 29% in Cu₂O, whose band edge has d states.", "Of the 5.55 that the ions add to the mean permittivity, 1.63 comes from the vibration at 337 cm⁻¹ (kinetic energy 84% O and 12% Zn), 1.45 from that at 413 cm⁻¹ (76% O and 10% N) and 1.29 from that at 377 cm⁻¹ (83% O and 12% Zn). The polar vibrations' mean frequency, weighted by what each adds and taken over inverse squares, is 388 cm⁻¹.", "The lowest optical vibration's kinetic energy is 60% In and 30% Zn, and the highest one's 90% N."]}, "run_times": {"this_property": ["r²SCAN DFPT Γ-point phonons, permittivity and Born charges with their ground state (16 atoms, 200 k-points, further k-points of its own for the field's response): 2.8 min on 16 vCPUs (AMD EPYC)."]}}